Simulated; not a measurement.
{"formula": "ZnSe", "space_group": "F-43m", "property": "a dopant's or impurity's charge states, levels and formation energy", "of": {"defect": "interstitial Ar"}, "series": ["Guests between the atoms in ZnSe (F-43m)", "Ar between the atoms in different crystals"], "results": {"r²SCAN": {"method": {"name": "r²SCAN supercell at one k-point, searched from several starting structures in PBEsol, corrected for its size, and set against HSE06's band edges, with the energies of the states that are stable or nearly so from a larger supercell of 128 atoms", "program": "VASP 6.6.1 for the supercells and the alignment of the band edges, and our DFT code for the host's permittivities, gap in HSE06 and competing phases, with our own scripts for the search, the relaxations and the size correction", "known_error": "As it's run here, against 10 measured levels of interstitials (all in Si or Ge), this method was 0.08 eV off on average, or 7% of the gap (18% at worst), where guessing mid-gap is 27% off. Any that it didn't find in the gap (2) count as at its edge. That passed our mark. The tests of the method as it's run here weren't blind: the calculation, and our rules for which values count, were refined after results on those cases had been seen, though nothing was fitted to them. Formation energies were checked only for 8 interstitial 3d metals in Si, and were 0.43 eV (16%) from measured ones on average, and mostly too low.", "formation_energies": "They are VASP's, all lowered by 0.03 eV, which is our DFT code's difference from it on single points at a charge of 0, each with its own elements. That is because VASP's PAW files here are lighter."}, "values": {"host_band_gap_in_HSE06_eV": 2.42, "stable_charges": [2, 0], "transition_levels": [{"charges": "+2/0", "above_valence_band_eV": 0.61, "below_conduction_band_eV": 1.81}], "formation_energy_with_fermi_level_at_valence_band_top_eV": {"+2": 2.69, "+1": 3.52, "0": 3.92}, "formation_energy_with_fermi_level_in_mid_gap_eV": 3.92, "growth_for_these_energies": {"favours_the_defect": "most", "chemical_potentials_from_elements_at_0_K_eV": {"Ar": 0.0}, "in_equilibrium_with": ["elemental Ar"]}, "capture_of_a_carrier": {"charge_before": 2, "captures": "electron", "zero_phonon_line_eV": 1.59, "relaxation_energy_eV": 1.18, "mean_phonon_energy_meV": null, "huang_rhys_factor": null, "classical_barrier_to_nonradiative_capture_eV": 0.04, "emission_peak_if_radiative_eV": null, "emission_width_at_300_K_eV": null}}, "bader_charges": {"method": "Bader's partition of r²SCAN's density in our DFT code, on VASP's structures and spins, in units of e. They are usually much smaller than formal charges.", "by_the_cell's_charge": {"+2": {"guest": -0.04, "nearest_neighbours": [{"element": "Zn", "count": 3, "mean_charge": 0.85, "in_the_perfect_crystal": 0.84}, {"element": "Se", "count": 1, "mean_charge": -0.39, "in_the_perfect_crystal": -0.84}]}, "0": {"guest": -0.12, "nearest_neighbours": [{"element": "Zn", "count": 4, "mean_charge": 0.86, "in_the_perfect_crystal": 0.84}, {"element": "Se", "count": 6, "mean_charge": -0.85, "in_the_perfect_crystal": -0.84}]}}}, "second_code": {"method": "Our DFT code repeated the stable states in r²SCAN as single points on VASP's structures and spins, with its own PAW files and its own energies of the elements. It then searched each for a lower electronic state, with the spin free and the atoms held. The structures, the band edges, any change in a larger supercell and any hydrogen-like estimate are taken from the first calculation, so those aren't checked.", "levels_above_valence_band": {"(+2/0)": {"VASP_eV": 0.61, "dft_eV": 0.62, "difference_as_percent_of_the_gap": 0.4}}, "formation_energy_from_the_elements_in_mid_gap": {"VASP_eV": 3.94, "dft_eV": 3.92, "difference_as_percent": -0.7}, "search_by_charge": {"+2": "It found no state more than 0.05 eV lower.", "0": "It found no state more than 0.05 eV lower."}}}, "HSE06": {"method": {"name": "HSE06 supercell at one k-point, with the atoms relaxed from where r²SCAN left them after a search in PBEsol, and corrected for its size, with r²SCAN's changes of energy in a larger supercell of 128 atoms", "program": "Our DFT code, after the semilocal runs in VASP 6.6.1, with our own scripts for the search, the relaxations and the size correction", "known_error": "As it's run here, against 9 measured levels of interstitials (all in Si or Ge), this method was 0.13 eV off on average, or 12% of the gap (28% at worst), where guessing mid-gap is 26% off. Any that it didn't find in the gap (2) count as at its edge. That missed our pass mark, since it lacked over a fifth of the levels. It gave no value for 1 more. The tests of the method as it's run here weren't blind: the calculation, and our rules for which values count, were refined after results on those cases had been seen, though nothing was fitted to them."}, "values": {"host_band_gap_eV": 2.42, "stable_charges": [2, 0], "transition_levels": [{"charges": "+2/0", "above_valence_band_eV": 0.67, "below_conduction_band_eV": 1.75}]}, "second_code": {"method": "For a random sample, VASP repeated this study in HSE06 with its own PAW files, from the same structures of r²SCAN's, which it relaxed. It shares the host's gap, the step from the supercell's k-point to the valence-band top, the permittivity and r²SCAN's changes in a larger supercell. It tried only the spins that r²SCAN had, and made no search for a lower state.", "levels_above_valence_band": {"(+2/0)": {"dft_eV": 0.67, "VASP_eV": 0.67, "difference_as_percent_of_the_gap": 0.2}}, "formation_energy_from_the_elements_in_mid_gap": {"dft_eV": 4.12, "VASP_eV": 4.13, "difference_as_percent": 0.3}}}, "DD-RSH-CAM": {"method": {"name": "DD-RSH-CAM supercell at one k-point, with the atoms relaxed from where r²SCAN left them after a search in PBEsol, and corrected for its size, with r²SCAN's changes of energy in a larger supercell of 128 atoms", "program": "Our DFT code, after the semilocal runs in VASP 6.6.1, with our own scripts for the search, the relaxations and the size correction", "known_error": "As it's run here, against 9 measured levels of interstitials (all in Si or Ge), this method was 0.23 eV off on average, or 20% of the gap (54% at worst), and mostly too high, where guessing mid-gap is 26% off. Any that it didn't find in the gap (2) count as at its edge. That missed our pass mark, since it lacked over a fifth of the levels. It gave no value for 1 more. The tests of the method as it's run here weren't blind: the calculation, and our rules for which values count, were refined after results on those cases had been seen, though nothing was fitted to them."}, "values": {"host_band_gap_eV": 3.08, "stable_charges": [2, 0], "transition_levels": [{"charges": "+2/0", "above_valence_band_eV": 0.91, "below_conduction_band_eV": 2.17}]}, "second_code": {"method": "For a random sample, VASP repeated this study in DD-RSH-CAM with its own PAW files, from the same structures of r²SCAN's, which it relaxed. It shares the host's gap, the step from the supercell's k-point to the valence-band top, the permittivity and r²SCAN's changes in a larger supercell. It tried only the spins that r²SCAN had, and made no search for a lower state."}}}, "agreement": "The functionals r²SCAN, HSE06 and DD-RSH-CAM agree that this defect can turn positive (a donor level), and that it is stable at a charge of +2 and 0. A level counts here however deep it is, and needn't dope the crystal. The one level that can be compared is (+2/0): r²SCAN, HSE06 and DD-RSH-CAM put it 25%, 28% and 30% of the way up their gaps, and differ by 5% of the gap. These results aren't independent: the hybrids start from r²SCAN's structures and spins, or from each other's, and try no other charge, and r²SCAN takes HSE06's band edges.", "formation_energy_from_the_elements_in_mid_gap": {"about": "The guest comes from its element at 0 K, and any atom that it replaces returns to its own, so no compound limits their chemical potentials. The Fermi level is in the middle of HSE06's gap, and each method has its own lowest charge there. The elements have r²SCAN's structures and magnetic orders in each method, but for weak moments and moves worth under 0.05 eV, and any change that r²SCAN found in a larger supercell is added in each. Unless it's noted otherwise, the r²SCAN and rev-vdW-DF2 values are VASP's, shifted by our DFT code's difference from it on single points in r²SCAN. The HSE06 value comes from the same code and supercells as its levels, with no dispersion forces. The rev-vdW-DF2 value comes from single points in VASP on r²SCAN's structures and spins, at each charge within 0.5 eV of the lowest in r²SCAN. HSE06's and rev-vdW-DF2's formation energies haven't been checked against measurements.", "r²SCAN": {"program": "VASP, shifted towards our DFT code", "charge": 0, "energy_eV": 3.92}, "HSE06": {"program": "our DFT code", "charge": 0, "energy_eV": 4.12, "by_charge_with_fermi_level_at_valence_band_top_eV": {"+2": 2.78, "0": 4.12}}, "rev-vdW-DF2": {"program": "VASP, shifted towards our DFT code", "charge": 0, "energy_eV": 3.69}, "agreement": {"on_the_sign": "they agree", "spread_eV": 0.43, "spread_as_percent_of_the_mean_size": 11}}, "explaining_quantities": {"about": "These are for the first supercell, and the charges that came out stable, except those whose energy is only an estimate. Each functional relaxes from the last one's structure, and stops once it's predicted to gain under 8 meV more (16 in r²SCAN, after its first step), so distances may be a few hundredths of an Å off its own minimum, or still the last one's. One k-point can split bonds that should be equal, by as much as 6% for a soft centre in a narrow gap, and so a splitting of that size doesn't show a real distortion. A guest's move off its site may be false too. Orbitals are Kohn–Sham ones at the supercell's one k-point, which misses the band edges, and count from that functional's own valence-band top with no correction for the cell's charge, so they aren't transition levels. The nearest atoms needn't all be bonded.", "host_band_edges_on_r²SCAN's_structure_with_the_mean_potentials_aligned": {"r²SCAN": {"valence_band_top_eV": 0.0, "conduction_band_bottom_eV": 1.86}, "HSE06": {"valence_band_top_eV": -0.34, "conduction_band_bottom_eV": 2.08}}, "host_static_permittivity_in_r²SCAN_principal_values": [9.5, 9.5, 9.5], "r²SCAN": {"moments_and_shares": "within VASP's atomic spheres", "by_charge": {"+2": {"nearest_atoms_Å": {"Zn": [2.57, 3.09, 3.09], "Se": [2.78, 3.15]}, "largest_move_of_a_host_atom_Å": 1.48, "the_cell's_moment_μB": 0, "highest_filled_orbital": {"eV": -0.22, "percent_on_the_guest": 0}, "lowest_empty_orbital": {"eV": 1.94, "percent_on_the_guest": 8}}, "0": {"no_atom_moved_in_this_functional": true, "nearest_atoms_Å": {"Zn": [2.61, 2.61, 2.62, 2.63], "Se": [2.95, 2.95, 2.95, 2.95, 2.95, 2.95]}, "largest_move_of_a_host_atom_Å": 0.17, "the_cell's_moment_μB": 0, "highest_filled_orbital": {"eV": -0.03, "percent_on_the_guest": 1}, "lowest_empty_orbital": {"eV": 2.95, "percent_on_the_guest": 0}}}}, "HSE06": {"moments_and_shares": "Hirshfeld's and Voronoi's, in our DFT code", "by_charge": {"+2": {"nearest_atoms_Å": {"Zn": [2.57, 3.08, 3.09], "Se": [2.78, 3.17]}, "largest_move_of_a_host_atom_Å": 1.5, "the_cell's_moment_μB": 0, "highest_filled_orbital": {"eV": -0.26, "percent_on_the_guest": 0}, "lowest_empty_orbital": {"eV": 2.77, "percent_on_the_guest": 6}}, "0": {"no_atom_moved_in_this_functional": true, "nearest_atoms_Å": {"Zn": [2.61, 2.61, 2.62, 2.63], "Se": [2.95, 2.95, 2.95, 2.95, 2.95, 2.95]}, "largest_move_of_a_host_atom_Å": 0.17, "the_cell's_moment_μB": 0, "highest_filled_orbital": {"eV": -0.07, "percent_on_the_guest": 1}, "lowest_empty_orbital": {"eV": 3.58, "percent_on_the_guest": 0}}}}, "DD-RSH-CAM": {"moments_and_shares": "Hirshfeld's and Voronoi's, in our DFT code", "by_charge": {"+2": {"nearest_atoms_Å": {"Zn": [2.56, 3.07, 3.08], "Se": [2.78, 3.19]}, "largest_move_of_a_host_atom_Å": 1.49, "the_cell's_moment_μB": 0, "highest_filled_orbital": {"eV": -0.26, "percent_on_the_guest": 0}, "lowest_empty_orbital": {"eV": 3.28, "percent_on_the_guest": 6}}, "0": {"nearest_atoms_Å": {"Zn": [2.6, 2.6, 2.61, 2.61], "Se": [2.95, 2.95, 2.95, 2.95, 2.95, 2.95]}, "largest_move_of_a_host_atom_Å": 0.15, "the_cell's_moment_μB": 0, "highest_filled_orbital": {"eV": -0.07, "percent_on_the_guest": 1}, "lowest_empty_orbital": {"eV": 4.23, "percent_on_the_guest": 0}}}}}, "structure": {"host": {"relaxed_in": "r²SCAN", "relaxed_by": "our DFT code", "cell": {"a": 5.667}, "sites": [["Zn", "4a", 0, 0, 0], ["Se", "4c", 0.25, 0.25, 0.25]], "starting_structure": "a measured one from the Crystallography Open Database"}, "defect_in_r²SCAN": {"supercell_vectors_Å": [[-8.5, 0.0, 8.5], [0.0, 8.5, 8.5], [-8.5, 8.5, 0.0]], "the_16_nearest_atoms_from_the_guest_by_charge_Å": {"+2": [["Zn", -1.15, 1.99, 1.15], ["Se", 1.97, -0.14, -1.96], ["Zn", -0.41, -1.45, -2.69], ["Zn", 2.7, -1.45, 0.41], ["Se", -2.22, 0.1, 2.23], ["Se", -1.78, -2.6, -0.96], ["Se", 0.97, -2.6, 1.79], ["Se", -1.9, 2.88, -0.92], ["Se", 0.93, 2.88, 1.91], ["Zn", -3.34, -1.3, 0.48], ["Zn", -0.47, -1.3, 3.34], ["Zn", 2.33, 2.18, -2.32], ["Zn", -0.43, -4.1, 0.44], ["Se", -1.85, 0.12, -3.79], ["Se", 3.8, 0.12, 1.86], ["Zn", -3.32, 1.46, -2.33]], "0": [["Zn", 1.51, 1.51, 1.5], ["Zn", -1.51, 1.52, -1.5], ["Zn", 1.51, -1.51, -1.52], ["Zn", -1.52, -1.52, 1.51], ["Se", -2.95, -0.01, 0.01], ["Se", 0.0, 2.95, 0.0], ["Se", 2.95, -0.01, -0.01], ["Se", -0.01, -0.01, 2.95], ["Se", 0.0, -0.01, -2.95], ["Se", 0.0, -2.95, 0.0], ["Zn", 4.27, -1.43, 1.42], ["Zn", -1.43, 1.42, 4.27], ["Zn", 1.43, -4.27, 1.42], ["Zn", 1.43, -1.43, 4.27], ["Zn", -4.27, -1.43, -1.43], ["Zn", 1.43, 4.27, -1.43]]}}}, "notes": {"on all the methods": ["Where this defect is positive, the Ar atom itself probably stays neutral, and the carriers lie mostly on the host's atoms, so those levels aren't Ar's own. It wasn't tested whether the same distortion would hold them without the Ar, and no barrier to it was calculated.", "Charges from +2 to −2 were calculated, in a supercell of 54 atoms whose images lie 12.0 Å apart. There, at one mean-value k-point, away from Γ, VASP relaxed 94 defect structures with PBEsol, and then, with r²SCAN, the best at each charge that the defect held. A relaxation stops, often at its first step in the second functional, once it is predicted to gain under 4 meV more in the first or 8 meV in the second (16 after its first step), and that gain is counted. One that runs out of steps may have up to 50 meV left. The size correction (after Kumagai and Oba) uses a static permittivity of 9.5. Of the structures in PBEsol, 72 began from random places, at charges of +2, +1 and 0, and six of these came to no usable end. An earlier best structure at each such charge was also relaxed further in PBEsol, towards a tolerance of 0.2 meV. Where PBEsol left other forms near the best there, the lowest few were relaxed in r²SCAN too. Last, four in PBEsol began from the best structure of a nearby charge. That stage found no clearly lower state that is counted. Since the first supercell's size can decide between close structures, one more of them, at a charge of +2, was relaxed in r²SCAN in a larger one too. No clearly lower state came of that.", "Only its likeliest places and some random ones were calculated, so a lower one may have been missed.", "A guest that takes a host atom's site, and leaves that atom between the others, can count as this defect too, but the search often misses such forms. The values aren't compared with those of the two as separate defects, which may cost less.", "Only the nearest neighbours are listed, so longer bonds may be left out.", "Every value leaves out spin–orbit coupling, which in r²SCAN narrows the host's gap by 0.12 eV (7%).", "The host was relaxed with its symmetry kept. On a coarser k-mesh that both codes took, VASP's gap with the supercell's PAW files differs from our DFT code's in HSE06 by −0.020 eV (−0.8%), and in DD-RSH-CAM by −0.033 eV (−1.1%).", "DD-RSH-CAM's share of exact exchange comes from the electronic permittivity in r²SCAN, and wasn't made self-consistent. Fitted to the screening in the random-phase approximation on r²SCAN's bands, its inverse range is 1.23 Å⁻¹.", "The search can still miss a lower structure. In 91 settled defects of a random sample, twelve further random starting structures at each charge that they held lowered the least energy at some Fermi level by over 0.1 eV in 11, in r²SCAN's first supercell. The median of those falls was 0.4 eV (17% of the gap), and the largest 1.9 eV. Counting unstable charges too, 27 of 424 states fell by over 0.1 eV. This record's search had one more round than was tested there, and how often that still misses a structure wasn't measured.", "To scale any error here, 0.1 eV is 4.1% of this crystal's gap in HSE06. The tests and other runs of ours that the methods' notes cite mostly used earlier builds of the programs."], "on r²SCAN": ["Aligned by the mean electrostatic potential, HSE06's valence-band top lies 0.34 eV below r²SCAN's, and its conduction-band bottom 0.22 eV above r²SCAN's, whose gap is 1.86 eV with the supercell's settings. Unless it is said below, a deep level stays put while those edges move, so its depth changes by that edge's shift.", "With r²SCAN, VASP also relaxed the states that are stable or nearly so in a larger supercell, of 128 atoms whose images lie 16.0 Å apart, and corrected them likewise. That changed their energies by +0.04 eV at +2, −0.06 eV at +1 and −0.08 eV at 0. The results include those changes, while the structures and the relaxation that follows a capture are the first cell's. Any other charge takes the change of the nearest one that was repeated. Counting from the valence-band top, the first cell alone gave (+2/0) at 0.67 eV.", "The level (+2/0) takes more than one electron at once (negative U), and there the charge +1 lies 0.22 eV higher.", "At a charge of 0, it has 4 Zn at 2.62 Å and 6 Se at 2.95 Å. At a charge of +2, it has 3 Zn at 2.57 to 3.09 Å and 1 Se at 2.78 Å, and one Se atom has moved 1.5 Å away from it, and two Se have formed a bond of 2.42 Å.", "At a charge of +2 the defect can capture an electron from the conduction-band bottom, which frees 1.59 eV. The atoms then move, by 7.0 amu^½ Å in mass-weighted distance, and give 1.18 eV to phonons, so the emission peaks at 0.41 eV. Of that relaxation, 0.08 eV is the correction for the cell's size, mostly for the ions' polarisation beyond it. The motion and its forces are only those within the cell. The two states' parabolas cross 0.04 eV up, which is the classical barrier to capture without light. Any error in HSE06's gap passes into these energies. This capture is at the level (+2/+1), 0.83 eV above the valence-band top and 1.59 eV below the conduction-band bottom. That isn't among the levels above, since the state at a charge of +1 misses being stable by 0.22 eV where it comes nearest. In that state, with one unpaired electron and 69% of the atoms' spin on two Se, it has 1 Zn at 2.48 Å and 2 Se at 2.70 to 2.92 Å, and one Se atom has moved 1.2 Å away from it. With the atoms held, the captured electron's level lies near its band as the supercell's own run has that, which needn't be at the edge from which these energies count. So it may be mixed with that band's states, which would weaken the forces, and the phonons' energy, the Huang–Rhys factor and any emission's width aren't settled. By these energies so much of what the capture frees goes to phonons that it would hardly give light, so its peak is only for information. In our tests of an earlier version of this method in GaN, emission peaks were 0.15 to 0.9 eV too low, or 4 to 26% of its gap.", "HSE06 often makes so wide a gap too narrow, by a few tenths of an eV or, in the widest, by over 2 eV, so levels may lie further from one edge or both than is given, and one just inside the true gap may be missed. The edges' error also passes into the formation energies of charged states, and of those with a shallow or localised carrier.", "The chemical potentials rest on energies at 0 K in r²SCAN, by our DFT code, of the elements, the host and any competing phases, each relaxed within its symmetry and searched for lower magnetic states in small cells. Those phases were picked from lists of known and predicted crystals by earlier calculations and learned potentials' estimates, so one may have been missed. Unmeasured cells that seem to be only the host with a little of the guest weren't counted."], "on HSE06": ["Our DFT code then relaxed the perfect cell and three of the defect's structures in HSE06, on the same lattice. The perfect cell's atoms hardly moved. The valence-band top is the perfect cell's highest level, moved by HSE06's step from its k-point to the true top, and the gap of 2.4 eV is HSE06's by our DFT code.", "At each structure's end our DFT code searched for a lower electronic state, with the net spin free. The atoms were held in that search, so it can miss a state that is lower only once they have moved. For the states that count it found none more than 0.03 eV lower.", "With r²SCAN, VASP also relaxed the states that are stable or nearly so in a larger supercell, of 128 atoms whose images lie 16.0 Å apart, and corrected them likewise. That changed their energies by +0.04 eV at +2, −0.06 eV at +1 and −0.08 eV at 0. HSE06 wasn't run in that cell, and its energies at those charges are given the same changes. Any other charge takes the change of the nearest one that was repeated.", "As the Fermi level rises through the gap, the defect's charge goes from +2 to 0. (+2/0) lies 0.67 eV above the valence-band top and 1.75 eV below the conduction-band bottom. It takes more than one electron at once (negative U), and there the charge +1 lies 0.27 eV higher. No negative state was found to be stable in the gap.", "Counting from the valence-band top, the study from r²SCAN's energies, in the same gap, has (+2/0) at 0.61 eV.", "At a charge of 0, it has 4 Zn at 2.62 Å and 6 Se at 2.95 Å. At a charge of +2, it has 3 Zn at 2.57 to 3.09 Å and 1 Se at 2.78 Å, and one Se atom has moved 1.5 Å away from it, and two Se have formed a bond of 2.39 Å.", "The defect's own relaxation in HSE06 gained 0.01 eV at +2, 0.01 eV at +1 and 0.00 eV at 0.", "The following capture's numbers are only for information, and aren't settled, since one of its two states isn't counted as stable. At a charge of +2 the defect can capture an electron from the conduction-band bottom, which frees 1.48 eV. The atoms then move, by 7.1 amu^½ Å in mass-weighted distance, and give 1.27 eV to phonons, so the emission peaks at 0.20 eV. Of that relaxation, 0.09 eV is the correction for the cell's size, mostly for the ions' polarisation beyond it. The motion and its forces are only those within the cell. By the forces that set off that motion, the phonons' mean energy is 23 meV, and so the Huang–Rhys factor is 55. That makes the band 0.41 eV wide at half its height in the cold, and 0.62 eV at 300 K. The two states' parabolas cross 0.01 eV up, which is the classical barrier to capture without light. Any error in HSE06's gap passes into these energies. This capture is at the level (+2/+1), 0.94 eV above the valence-band top and 1.48 eV below the conduction-band bottom. That isn't among the levels above, since the state at a charge of +1 misses being stable by 0.27 eV where it comes nearest. In that state, with one unpaired electron and 70% of the atoms' spin on two Se, it has 1 Zn at 2.49 Å and 2 Se at 2.71 to 2.91 Å, and one Se atom has moved 1.2 Å away from it.", "HSE06 often makes so wide a gap too narrow, by a few tenths of an eV or, in the widest, by over 2 eV, so levels may lie further from one edge or both than is given, and one just inside the true gap may be missed."], "on DD-RSH-CAM": ["Our DFT code then relaxed the perfect cell and three of the defect's structures in DD-RSH-CAM, on the same lattice. The perfect cell's atoms hardly moved. The valence-band top is the perfect cell's highest level, moved by DD-RSH-CAM's step from its k-point to the true top, and the gap of 3.1 eV is DD-RSH-CAM's by our DFT code. DD-RSH-CAM's share of exact exchange falls from 100% at short range to 16% at long range, which is the inverse of the crystal's electronic permittivity, and is half way between at 0.4 Å.", "At each structure's end our DFT code searched for a lower electronic state, with the net spin free. The atoms were held in that search, so it can miss a state that is lower only once they have moved. For the states that count it found none more than 0.03 eV lower.", "With r²SCAN, VASP also relaxed the states that are stable or nearly so in a larger supercell, of 128 atoms whose images lie 16.0 Å apart, and corrected them likewise. That changed their energies by +0.04 eV at +2, −0.06 eV at +1 and −0.08 eV at 0. DD-RSH-CAM wasn't run in that cell, and its energies at those charges are given the same changes. Any other charge takes the change of the nearest one that was repeated.", "As the Fermi level rises through the gap, the defect's charge goes from +2 to 0. (+2/0) lies 0.91 eV above the valence-band top and 2.17 eV below the conduction-band bottom. It takes more than one electron at once (negative U), and there the charge +1 lies 0.32 eV higher. No negative state was found to be stable in the gap.", "Counting from the valence-band top, the study from r²SCAN's energies, in HSE06's gap of 2.4 eV, has (+2/0) at 0.61 eV. That puts (+2/0) 1.81 eV below HSE06's conduction-band bottom.", "At a charge of 0, it has 4 Zn at 2.60 Å and 6 Se at 2.95 Å. At a charge of +2, it has 3 Zn at 2.56 to 3.08 Å and 1 Se at 2.78 Å, and one Se atom has moved 1.5 Å away from it, and two Se have formed a bond of 2.38 Å.", "The defect's own relaxation in DD-RSH-CAM gained 0.02 eV at +2, 0.01 eV at +1 and 0.00 eV at 0.", "The following capture's numbers are only for information, and aren't settled, since one of its two states isn't counted as stable. At a charge of +2 the defect can capture an electron from the conduction-band bottom, which frees 1.85 eV. The atoms then move, by 7.2 amu^½ Å in mass-weighted distance, and give 1.33 eV to phonons, so the emission peaks at 0.52 eV. Of that relaxation, 0.09 eV is the correction for the cell's size, mostly for the ions' polarisation beyond it. The motion and its forces are only those within the cell. By the forces that set off that motion, the phonons' mean energy is 24 meV, and so the Huang–Rhys factor is 55. That makes the band 0.42 eV wide at half its height in the cold, and 0.64 eV at 300 K. The two states' parabolas cross 0.05 eV up, which is the classical barrier to capture without light. Any error in DD-RSH-CAM's gap passes into these energies. This capture is at the level (+2/+1), 1.23 eV above the valence-band top and 1.85 eV below the conduction-band bottom. That isn't among the levels above, since the state at a charge of +1 misses being stable by 0.32 eV where it comes nearest. In that state, with one unpaired electron and 72% of the atoms' spin on two Se, it has 1 Zn at 2.48 Å and 2 Se at 2.71 to 2.93 Å, and one Se atom has moved 1.2 Å away from it."]}, "run_times": ["HSE06 single point, with a search for lower states, in our DFT code (54 atoms): 17 s on one H100.", "HSE06 relaxation, with a search for lower states, in our DFT code (54 atoms): 15 s on one H200.", "HSE06 band edges of the host in our DFT code (2 atoms): 7 s on 16 vCPUs (AMD EPYC).", "HSE06 relaxation, with a search for lower states, in our DFT code, 3 runs (55 atoms): 242 to 780 s each on 8 vCPUs (Intel Xeon).", "DD-RSH-CAM single point, with a search for lower states, in our DFT code (54 atoms): 27 s on one H200.", "DD-RSH-CAM relaxation, with a search for lower states, in our DFT code (54 atoms): 15 s on one H200.", "DD-RSH-CAM band edges of the host in our DFT code (2 atoms): 10 s on 16 vCPUs (AMD EPYC).", "DD-RSH-CAM relaxation, with a search for lower states, in our DFT code, 3 runs (55 atoms): 481 to 846 s each on 8 vCPUs (Intel Xeon).", "HSE06 single point, with a search for lower states, in our DFT code (55 atoms): 729 s on 8 vCPUs (Intel Xeon).", "DD-RSH-CAM single point, with a search for lower states, in our DFT code (55 atoms): 745 s on 8 vCPUs (Intel Xeon).", "HSE06 single point of a reference in our DFT code (1 atoms): 5 s on 8 vCPUs (AMD EPYC).", "r²SCAN single point, with a search for lower states, in our DFT code, 3 runs (54 to 55 atoms): 35 to 92 s each on 8 vCPUs (AMD EPYC, Intel Xeon).", "r²SCAN single point of a reference in our DFT code (1 atoms): 17 s on 8 vCPUs (Intel Xeon)."]}